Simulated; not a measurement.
{"material": "amorphous Zn₅₇Sn₄₃ oxide", "family": "amorphous oxide semiconductors", "design": {"base": "Sn", "second": "Zn", "second_percent": 57, "third": null, "third_percent": 0, "fourth": null, "fourth_percent": 0}, "nominal_atomic_percent": {"O": 58.85, "Sn": 17.7, "Zn": 23.46}, "method": "One cell of this glass, which learned potentials quenched from the melt and DFT then relaxed. One cell's values scatter about the glass's. Springs kept the hot anions from pairing. So fast a quench leaves more disorder than a real glass has, and the composition may really crystallise or unmix. VASP then calculated the cells in r²SCAN+rVV10 at one k-point, without spin. A learned potential proposes how the ions follow a strain or a field, and directions in which it slides are pinned. That can leave one cell's modulus a fifth too high. The moduli are Voigt's averages, an upper bound. Neighbours are counted within 1.32 times the cation's usual distance to its three nearest anions, and their means are over the cations. The mean bond length averages each kind of bond's median. The formation energy is from the elements' crystals and molecules, with no correction. The electrons' responses are plain r²SCAN's. The spectrum is of independent electrons on a finer mesh, with the empty bands raised by HSE06's shift. Tauc's line is fitted where α is 30,000 to 200,000 per cm, and no gap is given where it ends well below the cells' lowest transitions. The index is at 633 nm, from ε∞ in a finite field, with that spectrum's dispersion.", "check_against_measurements": {"summary": "Against measurements on dense films and bulk glasses of oxides and oxynitrides, this method's mean error, and its root-mean-square error in a change, were: density 1% low and 5% (45 cases); Young's modulus 18% low and 21% (29 cases); index 1% high and 3% (34 cases); dielectric constant κ 3% low and 37% (76 cases); Tauc gap 13% low and 23% (31 cases, and 1 with no value). Over amorphous materials of all sorts, they were 1% high and 2% for 50 bond lengths, and 1% high and 13% for 53 coordination numbers. No formation energy or thermal conductivity was compared.", "properties": {"density": {"bar": "met", "least_change_taken_as_resolved": "12%"}, "Young's modulus": {"bar": "missed, with an error in a change of 21% (23% among films), against a bar of 11% and 64% for predicting no change", "least_change_taken_as_resolved": "26%"}, "refractive index": {"bar": "missed, with an error in a change of 4.1% among films, against a bar of 3.5% and 19% for predicting no change", "least_change_taken_as_resolved": "7%"}, "dielectric constant κ": {"bar": "missed, with an error in a change of 37% (45% among films), against a bar of 15% and 90% for predicting no change", "least_change_taken_as_resolved": "57%"}, "mean bond length": {"bar": "missed, with an error in a change of 2.7% among films, against a bar of 2% and 22% for predicting no change", "least_change_taken_as_resolved": "4%"}, "mean coordination number": {"bar": "missed, with an error in a change of 13% (15% among films), against a bar of 10% and 69% for predicting no change", "least_change_taken_as_resolved": "17%"}}}, "atoms_in_the_cell": {"O": 60, "Sn": 18, "Zn": 24}, "density_g_per_cm3": 6.198, "youngs_modulus_gpa": 114.351, "mean_coordination": 4.929, "mean_bond_length_angstrom": 2.023, "formation_energy_ev_per_atom": -1.678, "bulk_modulus_gpa": 112.498, "shear_modulus_gpa": 42.97, "failures": [], "structure_from_the_learned_potential": {"cubic_cell_side_angstrom": 10.785, "positions_angstrom": {"O": [[1.252, 5.291, 4.149], [1.606, 1.105, 6.564], [3.34, 6.436, 7.857], [3.586, 10.607, 2.532], [8.829, 4.705, 9.929], [4.85, 2.58, 0.931], [8.378, 6.379, 1.616], [4.453, 10.619, 5.666], [5.136, 7.636, 6.514], [10.559, 4.031, 1.494], [1.337, 10.089, 3.741], [2.81, 4.007, 2.325], [10.044, 1.003, 1.775], [8.042, 3.211, 7.34], [1.926, 1.412, 1.149], [7.871, 2.78, 1.878], [6.303, 4.682, 0.012], [9.328, 1.371, 4.424], [5.401, 9.372, 8.622], [2.596, 8.251, 9.812], [7.013, 2.805, 4.658], [8.243, 10.234, 9.058], [9.878, 1.293, 7.254], [6.47, 2.255, 9.213], [4.944, 2.259, 6.782], [6.152, 4.93, 6.225], [2.416, 3.869, 6.628], [6.842, 6.868, 4.364], [1.162, 3.262, 9.191], [0.84, 6.329, 0.677], [6.208, 8.384, 2.392], [3.88, 6.472, 1.585], [0.776, 5.822, 8.738], [7.146, 0.498, 6.454], [3.968, 5.395, 4.654], [3.41, 4.983, 10.197], [2.294, 9.387, 7.446], [5.772, 5.079, 2.665], [4.245, 2.527, 4.08], [7.999, 10.317, 0.928], [0.143, 9.398, 0.909], [1.316, 7.03, 6.169], [1.219, 2.448, 4.021], [6.873, 6.345, 8.436], [6.428, 0.468, 3.408], [9.085, 6.332, 6.747], [5.302, 10.562, 0.247], [9.09, 4.641, 4.278], [10.413, 9.895, 5.826], [0.492, 0.344, 9.466], [8.704, 9.634, 3.588], [8.965, 1.836, 9.987], [3.387, 0.958, 9.06], [3.648, 8.002, 4.18], [5.953, 7.624, 10.549], [8.712, 7.829, 10.083], [10.369, 4.04, 6.455], [7.64, 8.623, 6.607], [10.624, 8.712, 8.4], [9.886, 7.258, 3.948]], "Sn": [[5.025, 6.915, 3.15], [8.838, 3.019, 5.438], [7.575, 3.098, 10.738], [7.471, 6.294, 10.445], [5.667, 1.384, 5.101], [8.069, 7.789, 3.065], [4.467, 4.519, 1.156], [10.49, 5.824, 5.294], [3.362, 6.881, 5.827], [8.281, 0.809, 2.698], [8.086, 1.293, 8.154], [9.786, 0.039, 0.002], [2.643, 3.782, 4.466], [2.449, 4.665, 8.475], [7.019, 6.683, 6.393], [6.726, 9.464, 10.254], [1.501, 7.652, 8.196], [0.497, 10.474, 7.54]], "Zn": [[10.778, 8.891, 4.173], [1.832, 1.642, 10.062], [10.366, 7.697, 0.332], [5.808, 4.295, 4.413], [0.074, 4.676, 10.443], [2.668, 6.835, 0.219], [5.38, 10.154, 2.143], [3.519, 9.803, 9.139], [6.075, 3.567, 7.53], [5.085, 7.318, 8.656], [1.199, 5.243, 2.232], [3.455, 1.121, 7.084], [3.222, 9.935, 4.308], [9.187, 4.803, 7.987], [8.518, 10.153, 5.554], [8.87, 4.514, 2.372], [4.877, 1.466, 10.162], [5.793, 9.562, 6.727], [0.583, 2.415, 2.16], [3.592, 1.784, 2.238], [1.656, 10.347, 1.801], [0.547, 0.811, 4.765], [0.704, 2.685, 7.273], [8.802, 8.297, 8.124]]}}, "structure_relaxed_by_dft": {"cubic_cell_side_angstrom": 10.773, "positions_angstrom": {"O": [[1.254, 5.294, 4.144], [1.601, 1.091, 6.55], [3.332, 6.411, 7.841], [3.572, 10.581, 2.524], [8.817, 4.7, 9.918], [4.838, 2.57, 0.935], [8.374, 6.382, 1.594], [4.447, 10.615, 5.662], [5.114, 7.635, 6.501], [10.537, 4.03, 1.489], [1.328, 10.08, 3.753], [2.808, 4.004, 2.322], [10.032, 1.005, 1.774], [8.042, 3.213, 7.331], [1.919, 1.412, 1.153], [7.851, 2.77, 1.881], [6.292, 4.666, 0.018], [9.332, 1.362, 4.421], [5.409, 9.356, 8.614], [2.626, 8.238, 9.781], [7.024, 2.785, 4.637], [8.24, 10.232, 9.051], [9.867, 1.288, 7.244], [6.47, 2.259, 9.205], [4.952, 2.27, 6.78], [6.152, 4.92, 6.192], [2.421, 3.84, 6.623], [6.838, 6.874, 4.358], [1.153, 3.26, 9.186], [0.839, 6.34, 0.677], [6.206, 8.371, 2.374], [3.873, 6.465, 1.595], [0.768, 5.804, 8.72], [7.138, 0.5, 6.448], [3.964, 5.399, 4.649], [3.412, 4.979, 10.18], [2.299, 9.358, 7.415], [5.773, 5.073, 2.652], [4.25, 2.532, 4.077], [7.998, 10.292, 0.934], [0.143, 9.378, 0.898], [1.307, 7.019, 6.163], [1.217, 2.457, 4.023], [6.822, 6.298, 8.423], [6.421, 0.45, 3.415], [9.071, 6.336, 6.744], [5.316, 10.561, 0.246], [9.078, 4.633, 4.275], [10.379, 9.841, 5.847], [0.501, 0.342, 9.451], [8.708, 9.625, 3.586], [8.972, 1.839, 9.975], [3.383, 0.968, 9.041], [3.641, 8.002, 4.163], [5.922, 7.606, 10.546], [8.663, 7.831, 10.055], [10.371, 4.043, 6.446], [7.618, 8.612, 6.602], [10.621, 8.698, 8.426], [9.87, 7.238, 3.931]], "Sn": [[5.025, 6.907, 3.152], [8.84, 3.011, 5.436], [7.583, 3.097, 10.726], [7.441, 6.28, 10.419], [5.665, 1.388, 5.097], [8.064, 7.787, 3.049], [4.46, 4.511, 1.151], [10.476, 5.821, 5.286], [3.348, 6.888, 5.813], [8.27, 0.804, 2.701], [8.075, 1.297, 8.146], [9.78, 0.042, 10.771], [2.646, 3.785, 4.465], [2.455, 4.645, 8.464], [6.994, 6.678, 6.39], [6.728, 9.437, 10.243], [1.501, 7.632, 8.19], [0.501, 10.452, 7.531]], "Zn": [[10.751, 8.878, 4.177], [1.835, 1.64, 10.056], [10.314, 7.677, 0.339], [5.82, 4.277, 4.389], [0.08, 4.674, 10.429], [2.667, 6.872, 0.25], [5.369, 10.141, 2.139], [3.528, 9.803, 9.108], [6.072, 3.59, 7.531], [5.041, 7.302, 8.662], [1.199, 5.243, 2.222], [3.451, 1.145, 7.065], [3.21, 9.933, 4.315], [9.195, 4.801, 7.98], [8.497, 10.135, 5.553], [8.846, 4.519, 2.371], [4.875, 1.467, 10.145], [5.78, 9.556, 6.721], [0.579, 2.42, 2.163], [3.585, 1.774, 2.241], [1.641, 10.332, 1.807], [0.54, 0.813, 4.756], [0.696, 2.671, 7.271], [8.81, 8.288, 8.092]]}}, "run_times": ["melt and quench on the learned potential PET-MAD-S 1.6 (with VASP's single points, to correct its pressure), 5 runs (102 atoms): 2,149 to 5,215 s each on 16 vCPUs (AMD EPYC, Intel Xeon).", "r²SCAN+rVV10 relaxation in VASP, 6 runs (100 to 102 atoms): 618 to 1,327 s each on 16 vCPUs (AMD EPYC, Intel Xeon).", "r²SCAN response to a field in VASP, 4 runs (100 to 102 atoms): 2,209 to 3,802 s each on 16 vCPUs (AMD EPYC, Intel Xeon).", "r²SCAN+rVV10 force constants in VASP, 4 runs (100 to 102 atoms): 1,470 to 3,248 s each on 16 vCPUs (AMD EPYC, Intel Xeon).", "r²SCAN+rVV10 elastic constants in VASP, 6 runs (100 to 102 atoms): 1,723 to 3,597 s each on 16 vCPUs (AMD EPYC, Intel Xeon).", "HSE06 levels in VASP, 4 runs (100 to 102 atoms): 259 to 473 s each on 16 vCPUs (AMD EPYC).", "r²SCAN optical spectrum in VASP, 4 runs (100 to 102 atoms): 1,367 to 3,018 s each on 16 vCPUs (AMD EPYC).", "melt and quench on the learned potential PET-MAD-S 1.6 (100 atoms): 2,194 s on 16 vCPUs (Intel Xeon)."]}